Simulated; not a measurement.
{"formula": "Cu2CdGeTe3S", "space_group": "Cm", "property": "point defect", "of": {"defect": "Te vacancy", "site": ["Te", "2a", 0.6253, 0, 0.1921]}, "method": {"name": "HSE06 supercell at one k-point, with the atoms held where r²SCAN+rVV10 left them after a search in PBEsol, and corrected for its size", "program": "VASP 6.6.1, with our DFT code for the band gap and the permittivities, and pydefect 0.10.1 for the correction", "known_error": "Seven anion vacancies' levels were 0.5 eV from measured ones on average."}, "notes": ["The remaining notes are on the crystal's structure and ground state.", "The ground state's two gaps alone don't show whether spin–orbit coupling has inverted the bands.", "r²SCAN+rVV10 puts Cu's and Ag's filled d levels too high, so such a compound's gap is typically 0.6 to 1.1 eV too narrow, and can close."], "caution": "Some of these results are doubtful; see the notes after them.", "values": {"host_band_gap_eV": 0.76, "stable_charges": [0], "further_charges_may_be_stable": true, "transition_levels": []}, "structure": {"cell": {"a": 8.445, "b": 8.477, "c": 7.086, "beta": 125.56}, "sites": [["Cu", "4b", 0, 0.2242, 0], ["Cd", "2a", 0.4713, 0, 0.4572], ["Ge", "2a", 0.0076, 0, 0.4664], ["Te", "2a", 0.6253, 0, 0.1921], ["Te", "4b", 0.1309, 0.2377, 0.7524], ["S", "2a", 0.0962, 0, 0.2144]], "relaxed_in": "r²SCAN+rVV10", "starting_structure": "a calculated one from the Open Quantum Materials Database"}, "ground_state": {"method": "r²SCAN+rVV10", "program": "our DFT code", "energy_above_hull_meV_per_atom": 34, "magnetic_order": "none"}, "notes_on_the_results": {"notes": ["Charges from +2 to 0 were calculated, in a supercell of 48 atoms whose images lie 11.0 Å apart. There, at one mean-value k-point, away from Γ, VASP relaxed seven defect structures with PBEsol, and then, with r²SCAN+rVV10, the best at each charge that the defect held. A relaxation stops, often at its first step in the second functional, once it is predicted to gain under 4 meV more in the first or 8 meV in the second, and that gain is counted. One that runs out of steps may have up to 50 meV left. The size correction (after Kumagai and Oba) uses a static permittivity of 12.4 to 13.9 by axis, from our DFT code's perturbation theory with r²SCAN. That functional gives this crystal a direct gap of only 0.28 eV, so the permittivity is a rough one, from a coarse k-mesh that avoids the points of high symmetry. Of two sites it is on the one that is lowest at a charge of +2, by 0.02 eV in PBEsol. Its other charges were started only there, and on another site its levels may differ.", "VASP then ran HSE06 on one of the defect's structures and on the perfect cell, with the atoms held. Those are the states that were stable in r²SCAN or might become so, and the hybrid hasn't tested any other charge. The valence-band top is the perfect cell's highest level, moved by r²SCAN's step from its k-point to the true top, and the gap of 0.8 eV is HSE06's by our DFT code. These values leave out spin–orbit coupling, which narrows the ground state's gap by 0.08 eV.", "The defect is neutral at every Fermi level, with no level found in the gap. No positive state was found to be stable in the gap. No negative state was found to be stable in the gap.", "Counting from the valence-band top, the study from r²SCAN+rVV10's energies, in the same gap, has no level in the gap.", "At a charge of 0, its 2 nearest Cu (at first 2.60 Å away) move about 0.6 Å outwards, its nearest Ge (at first 2.63 Å away) moves about 0.55 Å inwards, and its nearest Cd (at first 2.84 Å away) moves about 0.55 Å outwards.", "No run was made at a negative charge, since the search stops where PBEsol shows no level of the defect's own for more electrons, so such a state isn't ruled out."]}, "run_times": {"this_property": ["Our DFT code, r²SCAN single point, 2 runs (8 atoms): 8 s (48 k-points) and 20 s (200 k-points) on 4 vCPUs (AMD EPYC).", "Our DFT code, r²SCAN single point with band energies (8 atoms, 120 k-points, bands at 172 k-points): 15 s on 16 vCPUs (AMD EPYC).", "Our DFT code, r²SCAN single point with band energies, 2 runs (8 atoms): 13 s (120 k-points, bands at 10 k-points) and 16 s (100 k-points, bands at 4 k-points) on 4 vCPUs.", "Our DFT code, HSE06 single point with band energies, 2 runs (8 atoms, 75 k-points): 62 s (bands at 3 k-points) and 2.4 min (bands at 5 k-points) on 16 vCPUs.", "Our DFT code, HSE06 single point (8 atoms, 75 k-points): 70 s on 16 vCPUs (AMD EPYC).", "Our DFT code, r²SCAN DFPT permittivity and Born charges with their ground state (8 atoms, 45 k-points): 10 min on 4 vCPUs (Intel Xeon 6975P-C).", "Our DFT code, r²SCAN DFPT Γ-point phonons with their ground state (8 atoms, 45 k-points): 47 min on 4 vCPUs (Intel Xeon 6975P-C).", "pydefect, finite-size charge corrections, 4 runs: 2 to 3 s each on 4 vCPUs (AMD EPYC), summing to 11 s.", "Its runs, timed or not, include those on the perfect crystal, and the semilocal search for the defect's structures."]}}